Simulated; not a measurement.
{"formula": "Y5Sn3P", "space_group": "P6_3/mcm", "property": "optical response and colour of a metal", "method": {"name": "r²SCAN", "program": "dft", "known_error": "In our tests on 21 metals, its reflectance near 633 nm missed the measured one by 4 percentage points in the median, but by 19 to 28 in copper, TiN and AuAl₂, and in an earlier test by 38 in VN."}, "notes": ["The spectrum is that of independent particles, without local fields or spin–orbit coupling. The free electrons' damping isn't calculated, but taken as 0.1 eV. The transitions between bands are smeared by 0.1 eV, and their lifetimes, which would smooth peaks and dips, are left out.", "A reflectance is a flat surface's at normal incidence, and the colour is that of its mirror reflection in daylight. They and ε are means over polarisations. The film is free-standing and has that mean ε, and the sunlight is AM1.5G. The sphere is far smaller than the wavelength, and a value for a range is a mean over photon energy. The dip is the lowest clear local minimum from 390 to 750 nm, and its place is only rough."], "caution": "Some of these results are doubtful; see the notes after them.", "structure": {"cell": {"a": 9.03, "c": 6.833}, "sites": [["Y", "4d", "1/3", "2/3", 0], ["Y", "6g", 0.2385, 0, 0.25], ["Sn", "6g", 0.598, 0, 0.25], ["P", "2b", 0, 0, 0]], "relaxed_in": "r²SCAN", "starting_structure": "a guess, made by putting other elements into another crystal's structure, and relaxing or resizing it with learned potentials"}, "values": {"unscreened_plasma_energy_of_free_electrons_eV": null, "polarisation_of_plasmon_and_onset": "none, as they are those of the mean ε", "lowest_plasmon_eV": null, "interband_onset_eV": null, "reflectance_percent": {"450 nm": 45, "550 nm": 47, "633 nm": 49, "650 nm": 48}, "permittivity_at_633_nm": {"ε1": 8.2, "ε2": 20}, "dip_in_reflectance": {"wavelength_nm": 400, "reflectance_percent": 38}, "interband_ε2": {"0.5 eV": 25, "0.75 eV": 31, "1 eV": 30, "1.25 eV": 21, "1.5 eV": 14, "2 eV": 20, "3 eV": 10, "5 eV": 8.8}, "colour_CIELAB": {"L*": 75, "a*": 0, "b*": 3, "C*": 3}, "sunlight_absorbed_by_an_opaque_piece_percent": 52, "daylight_through_a_10_nm_film_percent": 26, "width_of_hyperbolic_range_eV": 0.0, "absorption_of_a_small_sphere_in_water_um2_per_um3": {"400 to 700 nm": 15, "700 to 1350 nm": 5.6}, "mean_interband_ε2_from_800_to_2500_nm": 25}, "ground_state": {"method": "r²SCAN", "program": "dft", "energy_above_hull_meV_per_atom": 0, "magnetic_order": "none"}, "notes_on_the_results": {"notes": ["In this method it is a semimetal, whose few free carriers depend on how the Fermi level is smeared. Their plasma energy comes out about 0.8 eV (0.8 across c and 0.9 along c), which is too rough to count as a value, and the plasmon gets none either.", "Up to 8 eV, the mean ε₂ of the transitions between bands has local peaks of 31 at 0.8 eV and 20 at 2.0 eV. It is already over 1 at 0.3 eV, the lowest energy that is looked at, so no onset is given.", "Between 0.5 and 5 eV, a small sphere of it in water absorbs with its most prominent peak at 1.36 eV, where its cross-section for each volume is 8.1 μm² per μm³ and ε is 2.1 + 13i for the polarisation that absorbs most. By 5 eV that cross-section has risen further, to 57. The sphere's plasmon needs ε₁ near −3.5 and a small ε₂.", "From 3.76 eV to 4.67 eV, ε₁ is negative for one polarisation and positive for another, and that is the widest of several such stretches. But to count as hyperbolic it has to be larger in size than ε₂ in both, and no such range is 0.05 eV wide. Within that stretch it comes nearest at 4.18 eV, where ε is 2.1 + 10i across c and −2.8 + 13i along c.", "The remaining notes are on the crystal's structure and ground state.", "The ground state's bands, in r²SCAN, touch or overlap only slightly, and that functional can close a real gap."]}, "run_times": {"this_property": ["r²SCAN single point with independent-particle optics (18 atoms, 175 k-points, 286 bands, k·p interpolation between the k-points): 2.9 min on 4 vCPUs (AMD EPYC)."]}}